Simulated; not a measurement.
{"formula": "Hf2FeRh", "space_group": "P4/mmm", "property": "orbital make-up of the electronic states", "method": {"name": "r²SCAN, with Löwdin's projections of the states", "program": "our DFT code", "known_error": "In our tests on 61 crystals, our DFT code and VASP agreed within 0.05 eV on a centre and 1 point on a share nine times in ten, but another choice of orbitals often changes a share by 10 to 60% of itself, and typically moves a centre by 0.1 eV, or by 0.3 for an early metal's d and 0.7 for a metal's p."}, "notes": ["Our DFT code projects the states on free atoms' orbitals, made orthogonal by Löwdin's method, and our own script averages over energy, so counts and shares are approximate.", "A shell's centre is the mean energy of the middle 80% of its filled states, over all its element's atoms, and its marks are the means around their 10% and 90% points. Its count includes its share of the bonds, so a formally empty shell has one too.", "Energies are from the Fermi level, and states are counted down to −12 eV, or −17 for Hf 5d. A shell may have gaps between its marks, so its centre is a mean and needn't be a level. Weight in a distant band can pull a mark far out, and the centre too.", "Densities of states are of both spins, and are converged to about 5%, except beside narrow peaks and in dips. Those at the Fermi level are averaged over about 0.1 eV, so beside a steep edge they take in its tail.", "The rest of the states lies in shells that aren't named, such as most elements' outer s, or in no orbital, as between the atoms. Most metals' empty p shells aren't projected on, so their neighbours' counts and shares take in part of that weight.", "These states are calculated without spin–orbit coupling, which would split Hf 5d.", "The remaining notes are on the crystal's structure and ground state.", "r²SCAN puts the magnetic metals Cr, Fe and Co too low in energy beside many of their compounds, so one that has been made can seem unstable, most of all where that element is among its competing phases.", "r²SCAN can give a metal moments that are too large, or that the real one lacks, and can choose the wrong order."], "caution": "The crystal's structure or ground state is in some doubt; see the notes after the results.", "structure": {"cell": {"a": 4.516, "c": 3.245}, "sites": [["Hf", "2e", 0, 0.5, 0.5], ["Fe", "1a", 0, 0, 0], ["Rh", "1c", 0.5, 0.5, 0]], "relaxed_in": "r²SCAN", "starting_structure": "a calculated one from the Alexandria database"}, "values": {"filled_shells": {"Hf 5d": {"electrons_per_atom": 3.0, "centre_eV": -2.76, "lower_mark_eV": -4.8, "upper_mark_eV": -0.8}, "Fe 3d": {"electrons_per_atom": 6.9, "centre_eV": -1.71, "lower_mark_eV": -3.3, "upper_mark_eV": -0.7}, "Rh 4d": {"electrons_per_atom": 8.2, "centre_eV": -3.52, "lower_mark_eV": -4.8, "upper_mark_eV": -1.9}}, "states_at_the_fermi_level_per_eV_per_atom": 0.52, "mean_states_per_eV_per_atom_in_ranges_from_the_fermi_level": {"−1.5 to 0 eV": 0.97, "−0.3 to 0 eV": 0.52, "0 to 0.3 eV": 0.56, "0 to 1.5 eV": 0.8}, "shares_at_the_fermi_level_percent": {"Hf 5d": 45, "Fe 3d": 19, "Rh 4d": 18, "the rest": 18}, "states_at_the_fermi_level_per_eV_per_atom_of_its_element": {"Hf 5d": 0.46, "Fe 3d": 0.39, "Rh 4d": 0.37}}, "ground_state": {"method": "r²SCAN", "program": "our DFT code", "energy_above_hull_meV_per_atom": 40, "magnetic_order": "antiferromagnetic"}, "notes_on_the_results": {"notes": ["Within 1.5 eV of the Fermi level the density of states, per eV and atom and averaged over about 0.1 eV, is highest (1.61) at −1.40 eV. Within 1.5 eV of the Fermi level it is lowest (0.52) at the Fermi level.", "The remaining notes are on the crystal's structure and ground state.", "Another structure of this formula, one from Alexandria in space group P4/mmm too but with its atoms arranged differently, lies 25 meV per atom below the crystal."]}, "run_times": {"this_property": ["Our DFT code, r²SCAN single point with density of states (8 atoms, 396 k-points, 2,420-point k-mesh for the density of states, spin-polarised): 32 s on 16 vCPUs (Intel Xeon)."]}}